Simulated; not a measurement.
{"formula": "Na3SbSe3", "space_group": "P2_13", "property": "vacancy", "of": {"defect": "Na vacancy", "site": ["Na", "4a", 0.0822, 0.0822, 0.0822], "charge": 0}, "method": {"name": "r²SCAN+rVV10 supercell, relaxed in a fixed cell", "program": "dft", "known_error": "In 25 pure metals the vacancy's energy was 0.3 eV from the measured one on average and up to 1.1 eV off, and five vacancies other than O's in compounds with a gap were 0.2 to 1.1 eV too low; no alloy or metallic compound was checked, and of magnetic compounds only two oxides, whose O vacancies were 0.3 and 0.9 eV too high."}, "notes": ["It is in a supercell of 84 atoms that repeats every 12.6 Å.", "In the compound the chemical potential of Na is at most its element's, and wherever it is lower, the vacancy costs less by as much.", "This functional tends to spread holes that may really be localised, with a distortion and a deep level, and no starting structure was made to localise a single one.", "Only the neutral defect was calculated, though in a crystal with a gap a charged one may cost less.", "An element's sites are numbered in the order in which the structure lists them.", "The values leave out spin–orbit coupling.", "The remaining notes are on the crystal's structure and ground state.", "The gap in r²SCAN+rVV10 is typically 20 to 30% too narrow, by our tests."], "values": {"formation_energy_with_its_atom_put_in_its_element_eV": 2.96, "the_same_with_no_atom_moved_eV": 3.13, "element_as": "bcc Na (space group Im-3m)", "change_of_net_moment_muB": null}, "structure": {"cell": {"a": 8.923}, "sites": [["Na", "4a", 0.0822, 0.0822, 0.0822], ["Na", "4a", 0.3137, 0.3137, 0.3137], ["Na", "4a", 0.8231, 0.8231, 0.8231], ["Sb", "4a", 0.5364, 0.5364, 0.5364], ["Se", "12b", 0.0015, 0.7396, 0.1138]], "relaxed_in": "r²SCAN+rVV10", "starting_structure": "a calculated one from the Materials Project"}, "ground_state": {"method": "r²SCAN+rVV10", "program": "dft", "energy_above_hull_meV_per_atom": 0, "magnetic_order": "none"}, "notes_on_the_results": {"notes": ["Of the sites that DFT relaxed, the cheapest is Na1.", "Relaxing moves the nearest atoms: 6 Se by 0.04 to 0.19 Å outwards; 1 Na by 0.13 Å inwards; 3 Sb by 0.12 Å inwards.", "It has no moment in this cell, where both spins share an odd number of electrons equally, though a lone vacancy would have at least one unpaired. The crystal's gap in r²SCAN+rVV10 is 2.33 eV, and the vacancy leaves 1.0 holes in the valence band or near it.", "A learned potential (PET-OMat) gave DFT its first guesses, and found no other low minimum by pushing the atoms around this vacancy. Also relaxed: Na3 from a pushed guess, whose vacancy moves to a neighbouring Na2 site, 0.14 eV higher; Na2, 0.16 eV higher (its largest move is Na's 0.32 Å); Na3 from its first guess, 0.35 eV higher (its largest move is Na's 0.27 Å)."]}, "run_times": {"this_property": ["The learned potential PET-OMat, relaxations of a supercell with a vacancy (83 atoms, 3 defect positions): 79 s on 16 vCPUs (AMD EPYC).", "r²SCAN+rVV10 relaxation in a fixed cell, 10 runs (3 k-points): from 33 s (84 atoms, 4 steps) to 2.0 min (83 atoms, spin-polarised, 7 steps) on 16 vCPUs (AMD EPYC), summing to 11 min.", "r²SCAN+rVV10 single point, 15 runs (83 atoms): from 34 s (9 k-points) to 3.8 min (9 k-points, spin-polarised) on 16 vCPUs, summing to 15 min.", "r²SCAN+rVV10 single point (28 atoms, 9 k-points): 24 s on 4 vCPUs (AMD EPYC).", "Together these used 7.4 vCPU-hours.", "Its runs, timed or not, include those on the perfect crystal, but not any shared ones behind its element's energy."]}}